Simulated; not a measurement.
{"formula": "Al2SnO(BO3)2", "space_group": "R32", "property": "effective masses", "method": {"name": "r²SCAN without spin–orbit coupling or phonons, as the bare bands' conductivity masses, averaged over each edge's carriers at 300 K", "program": "The DFT code and BoltzTraP2 26.3.1", "known_error": "We have no test on bands as narrow as its holes', whose masses depend strongly on the functional, and whose real carriers often hop as small polarons, while in our tests the electrons' masses of 12 semiconductors were 8% off HSE06's."}, "notes": ["A carrier's mass is the harmonic mean over directions.", "The distance to the next band is the least at one k-point, among the states within 0.1 eV of the edge.", "Spin–orbit coupling on its heavy atoms can change the masses markedly.", "Coordinates of k are in the reciprocal axes of the conventional cell.", "The remaining notes are on the crystal's structure and ground state.", "The gap in r²SCAN is typically 20 to 30% too narrow, by our tests."], "caution": "Some of these results are doubtful; see the notes after them.", "structure": {"cell": {"a": 4.888, "c": 24.153}, "sites": [["Al", "6c", 0, 0, 0.4305], ["Sn", "3a", 0, 0, 0], ["B", "6c", 0, 0, 0.2648], ["O", "3b", 0, 0, 0.5], ["O", "18f", 0.0306, 0.6147, 0.9335]], "relaxed_in": "r²SCAN", "starting_structure": "a calculated one from the Open Quantum Materials Database"}, "values": {"electron_mass_mₑ": 2.0, "electron_masses_by_direction_mₑ": {"in the ab plane": 1.8, "along c": 2.8}, "electron_density_of_states_mass_mₑ": 4.4, "effective_density_of_conduction_states_at_300_K_per_cm3": 2.3e+20, "conduction_bottom_at": "zone-boundary point k = (0.5, 0, 0.5)", "distance_to_the_next_conduction_band_eV": 0.64, "hole_mass_mₑ": 6.9, "hole_masses_by_direction_mₑ": {"in the ab plane": 8.4, "along c": 5.0}, "hole_density_of_states_mass_mₑ": 16, "effective_density_of_valence_states_at_300_K_per_cm3": 1.5e+21, "valence_top_at": "near k = (0.21, 0.21, 1.5)", "distance_to_the_next_valence_band_eV": 0.78}, "ground_state": {"method": "r²SCAN", "program": "dft", "energy_above_hull_meV_per_atom": 118, "magnetic_order": "none"}, "notes_on_the_results": {"notes": ["HSE06 puts a band edge in another valley, so the masses may differ from these."]}, "run_times": {"this_property": ["r²SCAN single point with band energies, 3 runs (12 atoms, 64 k-points): from 8 s (bands at 1 k-point) to 22 s (bands at 98 k-points) on 4 vCPUs (AMD EPYC), summing to 43 s.", "r²SCAN single point with band energies, 3 runs (12 atoms, 64 k-points): from 13 s (bands at 260 k-points) to 16 s (bands at 320 k-points) on 16 vCPUs (AMD EPYC), summing to 42 s.", "BoltzTraP2, band interpolation and Boltzmann transport (12 atoms, 2 bands, 360 irreducible k-points): 4 s on 4 vCPUs (AMD EPYC).", "Together these used 14 vCPU-minutes."]}}